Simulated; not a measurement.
{"material": "ZrO2 with Mg on 3.12% of the cation sites and compensating vacancies on 1.56% of the O sites, stress-free", "wanted": "its permittivity, stiffness and piezoelectric constants", "series": ["Fluorite oxides with 1 Mg on cation sites and 1 anion vacancy, in a cell of 32 formula units, stress-free: the host changes", "ZrO2 with 1 X on cation sites and 1 anion vacancy, in a cell of 32 formula units, stress-free: the element X changes", "ZrO2 with n Mg on cation sites and n anion vacancies, in a cell of 32 formula units, stress-free: the number n changes"], "method": "Plane-wave PAW DFT in our DFT code, at 0 K, in a neutral periodic cell of 32 formula units, Zr31MgO63, with a smooth cutoff centred at 570 eV (510 in HSE06). Structures were searched with the learned potential PET-MAD, and relaxed on the forces of r²SCAN+rVV10. The cations are in one fixed quasi-random arrangement. Vacancies and guest anions are on the lowest sites that a search of each stress-free phase found. The search for the tetragonal phase leans against forms in which Hf and Zr lose their eighth bond, so such a form can lie lower. The cell's edges are relaxed and its angles held, but for the monoclinic one. Values in r²SCAN, PBEsol, LDA and HSE06 are each relaxed again in that functional, on its own lattice. Gaps are between the last filled and the first empty level on four k-points that include Γ, after a search for lower electronic states. Optical permittivities and Born charges are by perturbation theory, on k-points that our DFT code refines. The ions' harmonic response, the stiffness and the Berry phases are by finite differences on the k-point (¼, ¼, ¼), and in HSE06 on those four points.", "definitions": "Permittivities are relative and at fixed strain, stiffnesses are at fixed field, and piezoelectric constants are the proper ones. All are those of one domain, with no part from moving walls, hopping defects or a change of phase. Axes 1, 2 and 3 are x, y and z, which lie along or near each cell's a, b and c. In the polar phase a is the long axis, and c points along the polarisation as counted from the fluorite structure. The tetragonal phase has a cell like the fluorite's, and its fourfold axis is that of its largest shift, which is usually a. d33f is along c, with the plane across it clamped. A mean is a third of the trace. The effective polar frequency is that at which one vibration with all the Born charges' strength would give the ions' part of the permittivity. The shifts are means along axis 3, for a field or a strain along it, and linearity is tested only there. Coordinations are Hoppe's effective ones.", "known_errors": ["Mean errors of r²SCAN+rVV10 against measurements at room temperature, with marks that were set beforehand: monoclinic and polar fluorites' static permittivity, 17% on 4 values (mark 25%); bulk yttria-stabilised zirconia's static permittivity, 21% on 4 values (mark 20%) and 44% on 1 change with doping, which misses; doped tetragonal and cubic films' static permittivity, 41% on 6 values (mark 25%), which misses; yttria-stabilised zirconia's optical permittivity, 9% on 1 value (mark 10%).", "For HfO2 and its alloys alone, the sizes were off by these amounts: static permittivity −31 to +145% (8 values).", "For ZrO2 and its alloys alone, the sizes were off by these amounts: static permittivity −11 to +27% (6 values); optical permittivity +9% (1 value).", "Laboratories differ by up to about half on these permittivities. Stiffnesses, piezoelectric constants, strained films and uncompensated vacancies weren't checked against measurements.", "Against denser k-meshes, in one or two doped cells, the semilocal permittivities, stiffnesses and e33 moved by 0.2% at most, and the shears' e by under 2%, but the one k-point splits tetragonal HfO2's two equal principal values by up to 6%.", "In 16 polar cells VASP, along our DFT code's patterns of shifts, differed on average by 2.9% in the ions' part of ε33, 3.7% in e33 and 0.6% in C33.", "In 3 doped hafnias, the standard deviation between two or three quasi-random arrangements was 0 to 2% in the monoclinic phase's mean static permittivity, 1 to 5% in the polar one's, 18 to 39% in the tetragonal one's and 7 to 43% in e33.", "In 5 doped zirconias, the standard deviation between two or three quasi-random arrangements was 0 to 1% in the monoclinic phase's mean static permittivity, 1 to 10% in the polar one's, 2 to 7% in the tetragonal one's and 3 to 32% in e33."], "phases": {"polar orthorhombic (Pca2₁)": {"mean_static_permittivity": {"r²SCAN+rVV10": 24.9, "r²SCAN": 25.7, "PBEsol": 26.2, "LDA": 24.6, "HSE06": 24.7}, "static_permittivity_11_22_33": {"r²SCAN+rVV10": [21.1, 26.2, 27.5], "r²SCAN": [21.5, 27.3, 28.3], "PBEsol": [22.3, 28.2, 28.3], "LDA": [21.0, 26.2, 26.6], "HSE06": [20.7, 26.1, 27.2]}, "mean_optical_permittivity": {"r²SCAN+rVV10": 4.98, "r²SCAN": 4.95, "PBEsol": 5.43, "LDA": 5.41, "HSE06": 4.61}, "e33_C_per_m2": {"r²SCAN+rVV10": -1.47, "r²SCAN": -1.31, "PBEsol": -1.38, "LDA": -1.6, "HSE06": -1.24}, "e31_C_per_m2": {"r²SCAN+rVV10": -1.49, "r²SCAN": -1.79, "PBEsol": -1.38, "LDA": -0.97, "HSE06": -1.86}, "e32_C_per_m2": {"r²SCAN+rVV10": -1.84, "r²SCAN": -1.84, "PBEsol": -1.73, "LDA": -1.66, "HSE06": -1.74}, "e15_C_per_m2": {"r²SCAN+rVV10": -0.24, "r²SCAN": -0.29, "PBEsol": -0.24, "LDA": -0.16, "HSE06": -0.31}, "e24_C_per_m2": {"r²SCAN+rVV10": 0.71, "r²SCAN": 0.7, "PBEsol": 0.75, "LDA": 0.77, "HSE06": 0.62}, "d33_pm_per_V": {"r²SCAN+rVV10": -2.2, "r²SCAN": -1.5, "PBEsol": -2.1, "LDA": -3.1, "HSE06": -1.3}, "d31_pm_per_V": {"r²SCAN+rVV10": -2.2, "r²SCAN": -3.8, "PBEsol": -2.1, "LDA": -0.2, "HSE06": -4.3}, "d32_pm_per_V": {"r²SCAN+rVV10": -3.4, "r²SCAN": -3.2, "PBEsol": -3.3, "LDA": -3.2, "HSE06": -2.7}, "d15_pm_per_V": {"r²SCAN+rVV10": -3.0, "r²SCAN": -4.0, "PBEsol": -3.2, "LDA": -1.9, "HSE06": -4.3}, "d24_pm_per_V": {"r²SCAN+rVV10": 8.8, "r²SCAN": 8.9, "PBEsol": 9.9, "LDA": 9.7, "HSE06": 7.5}, "d33f_pm_per_V": {"r²SCAN+rVV10": -3.95, "r²SCAN": -3.51, "PBEsol": -3.83, "LDA": -4.3, "HSE06": -3.21}, "C11_C22_C33_GPa": {"r²SCAN+rVV10": [357, 375, 374], "r²SCAN": [334, 374, 377], "PBEsol": [346, 363, 362], "LDA": [380, 382, 375], "HSE06": [332, 389, 391]}, "C23_C13_C12_GPa": {"r²SCAN+rVV10": [124, 107, 139], "r²SCAN": [123, 98, 127], "PBEsol": [123, 108, 138], "LDA": [132, 125, 158], "HSE06": [127, 95, 126]}, "C44_C55_C66_GPa": {"r²SCAN+rVV10": [81, 80, 115], "r²SCAN": [80, 74, 110], "PBEsol": [76, 75, 110], "LDA": [80, 83, 119], "HSE06": [83, 72, 111]}, "Hill_bulk_and_shear_moduli_GPa": {"r²SCAN+rVV10": [205, 102], "r²SCAN": [197, 99], "PBEsol": [201, 97], "LDA": [218, 103], "HSE06": [200, 101]}, "gap_eV": {"r²SCAN+rVV10": 4.0, "r²SCAN": 4.07, "PBEsol": 3.59, "LDA": 3.56, "HSE06": 5.21}, "lattice_constants_A": {"r²SCAN+rVV10": [5.261, 5.059, 5.094], "r²SCAN": [5.277, 5.07, 5.107], "PBEsol": [5.248, 5.049, 5.082], "LDA": [5.203, 5.014, 5.042], "HSE06": [5.26, 5.056, 5.093]}, "what_explains_them_in_r²SCAN+rVV10": {"volume_per_cation_site_A3": 33.89, "density_g_per_cm3": 5.911, "by_element": {"Mg": {"coordination": 5.5, "bond_A": 2.107, "bader_charge_e": 1.77, "mean_born_charge_e": 2.28, "shift_against_O_pm_per_MV_per_cm": 1.26, "shift_against_O_pm_per_percent_of_strain": -2.2}, "Zr": {"coordination": 6.7, "bond_A": 2.143, "bader_charge_e": 2.69, "mean_born_charge_e": 5.34, "shift_against_O_pm_per_MV_per_cm": 0.94, "shift_against_O_pm_per_percent_of_strain": -1.09}, "O": {"coordination": 3.4, "bond_A": 2.141, "bader_charge_e": -1.35, "mean_born_charge_e": -2.66}}, "largest_shear_stress_that_the_held_shape_leaves_GPa": 0.6, "anions'_mean_polar_shift_A": 0.273, "vacancies'_and_guest_anions'_sites": [{"what": "anion vacancy", "bonded_sites": ["Mg", "Zr", "Zr"], "nearest_dopant_A": 2.0}], "effective_polar_frequency_per_cm": 303, "ions'_part_of_the_permittivity_33": {"linear": 22.6, "between fields of ±1 MV/cm": 22.6}, "with_the_ions_clamped": {"e33_C_per_m2": 0.62, "C33_GPa": 418}, "ions'_part_of_e33_C_per_m2": {"linear": -2.09, "between strains of ±0.5%": -2.09}}}, "tetragonal (P4₂/nmc)": {"mean_static_permittivity": {"r²SCAN+rVV10": 47.2, "r²SCAN": 56.6, "PBEsol": 50.7, "LDA": 39.0, "HSE06": 52.9}, "static_permittivity's_principal_values": {"r²SCAN+rVV10": [19.2, 59.9, 62.6], "r²SCAN": [19.0, 72.1, 78.6], "PBEsol": [20.6, 63.9, 67.5], "LDA": [21.1, 47.5, 48.5], "HSE06": [19.2, 67.0, 72.6]}, "mean_optical_permittivity": {"r²SCAN+rVV10": 5.03, "r²SCAN": 5.0, "PBEsol": 5.5, "LDA": 5.51, "HSE06": 4.67}, "Hill_bulk_and_shear_moduli_GPa": {"r²SCAN+rVV10": [184, 68]}, "gap_eV": {"r²SCAN+rVV10": 4.5, "r²SCAN": 4.53, "PBEsol": 3.93, "LDA": 3.86, "HSE06": 5.67}, "lattice_constants_A": {"r²SCAN+rVV10": [5.183, 5.08, 5.08], "r²SCAN": [5.209, 5.092, 5.092], "PBEsol": [5.163, 5.068, 5.068], "LDA": [5.097, 5.029, 5.029], "HSE06": [5.185, 5.075, 5.075]}, "share_of_Hf_and_Zr_with_eight_bonds_of_those_that_vacancies_allow": {"r²SCAN+rVV10": 1.0, "r²SCAN": 1.0, "PBEsol": 1.0, "LDA": 1.0, "HSE06": 1.0}, "what_explains_them_in_r²SCAN+rVV10": {"volume_per_cation_site_A3": 33.44, "density_g_per_cm3": 5.99, "by_element": {"Mg": {"coordination": 4.9, "bond_A": 2.092, "bader_charge_e": 1.77, "mean_born_charge_e": 2.32, "shift_against_O_pm_per_MV_per_cm": 3.62}, "Zr": {"coordination": 6.7, "bond_A": 2.155, "bader_charge_e": 2.69, "mean_born_charge_e": 5.41, "shift_against_O_pm_per_MV_per_cm": 2.21}, "O": {"coordination": 3.4, "bond_A": 2.154, "bader_charge_e": -1.35, "mean_born_charge_e": -2.7}}, "largest_shear_stress_that_the_held_shape_leaves_GPa": 0.2, "anions'_mean_tetragonal_shift_along_a_b_c_A": [0.25, 0.01, 0.01], "vacancies'_and_guest_anions'_sites": [{"what": "anion vacancy", "bonded_sites": ["Mg", "Zr", "Zr", "Zr"], "nearest_dopant_A": 2.1}], "effective_polar_frequency_per_cm": 210, "ions'_part_of_the_permittivity_33": {"linear": 56.1, "between fields of ±1 MV/cm": 55.9}}}, "monoclinic (P2₁/c)": {"mean_static_permittivity": {"r²SCAN+rVV10": 19.2, "r²SCAN": 19.6, "PBEsol": 20.1, "LDA": 19.0, "HSE06": 18.9}, "static_permittivity's_principal_values": {"r²SCAN+rVV10": [16.1, 20.1, 21.4], "r²SCAN": [16.5, 20.5, 21.8], "PBEsol": [16.9, 21.0, 22.5], "LDA": [15.9, 19.8, 21.2], "HSE06": [16.2, 19.6, 20.9]}, "mean_optical_permittivity": {"r²SCAN+rVV10": 4.8, "r²SCAN": 4.77, "PBEsol": 5.21, "LDA": 5.21, "HSE06": 4.44}, "Hill_bulk_and_shear_moduli_GPa": {"r²SCAN+rVV10": [185, 90]}, "gap_eV": {"r²SCAN+rVV10": 3.99, "r²SCAN": 4.03, "PBEsol": 3.56, "LDA": 3.53, "HSE06": 5.17}, "lattice_constants_A": {"r²SCAN+rVV10": [5.305, 5.14, 5.209], "r²SCAN": [5.332, 5.159, 5.209], "PBEsol": [5.299, 5.134, 5.196], "LDA": [5.248, 5.093, 5.164], "HSE06": [5.32, 5.153, 5.186]}, "what_explains_them_in_r²SCAN+rVV10": {"angles_deg": [90.0, 90.0, 99.3], "volume_per_cation_site_A3": 35.05, "density_g_per_cm3": 5.715, "by_element": {"Mg": {"coordination": 5.7, "bond_A": 2.114, "bader_charge_e": 1.77, "mean_born_charge_e": 2.27, "shift_against_O_pm_per_MV_per_cm": 0.6}, "Zr": {"coordination": 6.6, "bond_A": 2.138, "bader_charge_e": 2.68, "mean_born_charge_e": 5.26, "shift_against_O_pm_per_MV_per_cm": 0.56}, "O": {"coordination": 3.4, "bond_A": 2.139, "bader_charge_e": -1.35, "mean_born_charge_e": -2.62}}, "largest_shear_stress_that_the_held_shape_leaves_GPa": 0.4, "vacancies'_and_guest_anions'_sites": [{"what": "anion vacancy", "bonded_sites": ["Mg", "Zr", "Zr"], "nearest_dopant_A": 2.0}], "effective_polar_frequency_per_cm": 350, "ions'_part_of_the_permittivity_33": {"linear": 15.2, "between fields of ±1 MV/cm": 15.3}}}}, "changes": {"from": "ZrO2, stress-free", "the polar phase's mean static permittivity": {"r²SCAN+rVV10": -0.1, "r²SCAN": -0.1, "PBEsol": -0.2, "LDA": 0.1, "HSE06": -0.1, "methods_agree_on_the_sign": "too close to tell"}, "the polar phase's e33, in C/m²": {"r²SCAN+rVV10": 0.19, "r²SCAN": 0.17, "PBEsol": 0.18, "LDA": 0.18, "HSE06": 0.17, "methods_agree_on_the_sign": "yes"}, "the polar phase's d33 with its plane clamped, in pm/V": {"r²SCAN+rVV10": 0.48, "r²SCAN": 0.39, "PBEsol": 0.46, "LDA": 0.46, "HSE06": 0.35, "methods_agree_on_the_sign": "yes"}, "the tetragonal phase's mean static permittivity": {"r²SCAN+rVV10": -1.5, "r²SCAN": -0.2, "PBEsol": -0.8, "LDA": -1.2, "HSE06": 0.6, "methods_agree_on_the_sign": "no"}, "the monoclinic phase's mean static permittivity": {"r²SCAN+rVV10": -0.6, "r²SCAN": -0.5, "PBEsol": -0.5, "LDA": -0.5, "HSE06": -0.3, "methods_agree_on_the_sign": "yes"}}, "r²SCAN+rVV10_structure_of_the_polar_phase": {"cell_A": [[10.523, 0.0, 0.0], [0.0, 10.117, 0.0], [0.0, 0.0, 10.187]], "fractional_positions": {"Mg": "0.9697 0.9706 0.9851", "Zr": "0.9840 0.9917 0.5028; 0.0142 0.7605 0.7534; 0.0138 0.7613 0.2492; 0.9856 0.4884 0.9984; 0.9834 0.4958 0.5040; 0.0140 0.2556 0.7495; 0.0096 0.2659 0.2660; 0.7675 0.9910 0.7511; 0.7715 0.9918 0.2453; 0.7355 0.7587 0.0018; 0.7343 0.7605 0.5001; 0.7655 0.4907 0.7521; 0.7652 0.4940 0.2488; 0.7388 0.2526 0.0021; 0.7334 0.2573 0.5005; 0.4836 0.9899 0.0011; 0.4834 0.9909 0.5008; 0.5158 0.7591 0.7499; 0.5155 0.7608 0.2521; 0.4902 0.4951 0.9983; 0.4844 0.4923 0.4983; 0.5178 0.2583 0.7489; 0.5171 0.2576 0.2501; 0.2615 0.9887 0.7549; 0.2619 0.9900 0.2522; 0.2309 0.7616 0.0020; 0.2334 0.7592 0.5008; 0.2645 0.4959 0.7471; 0.2652 0.4929 0.2453; 0.2524 0.2629 0.9886; 0.2365 0.2585 0.4995", "O": "0.8618 0.8498 0.8704; 0.8836 0.8552 0.6233; 0.8662 0.8590 0.3748; 0.8782 0.8462 0.1252; 0.9347 0.5870 0.8205; 0.8157 0.5917 0.5718; 0.9322 0.5917 0.3221; 0.8155 0.5853 0.0665; 0.8675 0.3524 0.8763; 0.8834 0.3565 0.6255; 0.8650 0.3585 0.3776; 0.8897 0.3551 0.1276; 0.9328 0.0889 0.8121; 0.8150 0.0899 0.5688; 0.9347 0.0926 0.3238; 0.8369 0.0959 0.0743; 0.6139 0.8940 0.8759; 0.6333 0.8942 0.6250; 0.6157 0.8949 0.3752; 0.6331 0.8964 0.1247; 0.6813 0.6574 0.8205; 0.5655 0.6609 0.5678; 0.6827 0.6602 0.3197; 0.5665 0.6609 0.0728; 0.6179 0.3927 0.8740; 0.6343 0.3942 0.6240; 0.6153 0.3941 0.3739; 0.6388 0.3911 0.1238; 0.6818 0.1574 0.8226; 0.5663 0.1591 0.5707; 0.6848 0.1599 0.3185; 0.5688 0.1562 0.0714; 0.3653 0.8564 0.8763; 0.3822 0.8571 0.6266; 0.3659 0.8558 0.3762; 0.3830 0.8568 0.1258; 0.4337 0.5920 0.8188; 0.3168 0.5913 0.5690; 0.4316 0.5898 0.3170; 0.3148 0.5863 0.0662; 0.3711 0.3608 0.8689; 0.3852 0.3562 0.6216; 0.3638 0.3569 0.3703; 0.3915 0.3578 0.1200; 0.4275 0.0962 0.8272; 0.3153 0.0915 0.5738; 0.4313 0.0917 0.3220; 0.3063 0.0917 0.0723; 0.1150 0.8908 0.8773; 0.1325 0.8951 0.6266; 0.1153 0.8935 0.3776; 0.1331 0.8924 0.1284; 0.1825 0.6597 0.8212; 0.0675 0.6605 0.5727; 0.1842 0.6588 0.3208; 0.0703 0.6493 0.0767; 0.1201 0.3936 0.8747; 0.1353 0.3937 0.6238; 0.1149 0.3987 0.3751; 0.1344 0.3596 0.1222; 0.1782 0.1568 0.8295; 0.0665 0.1622 0.5676; 0.1782 0.1592 0.3177"}}, "run_times": ["one phase's search with PET-MAD, and its r²SCAN+rVV10 relaxations in our DFT code, 3 runs (95 atoms): 528 to 604 s each on 4 vCPUs (AMD EPYC).", "one phase's search with PET-MAD, and its r²SCAN+rVV10 relaxations in our DFT code, 3 runs (95 atoms): 597 to 859 s each on 8 vCPUs (AMD EPYC).", "r²SCAN+rVV10 relaxations and responses to fields and strains, for 3 phases, in our DFT code (95 atoms): 3,351 s on 8 vCPUs (AMD EPYC).", "the phases relaxed again in r²SCAN, in our DFT code, with steps from PET-MAD (95 atoms): 190 s on 4 vCPUs (AMD EPYC).", "r²SCAN relaxations and responses to fields and strains, for 3 phases, in our DFT code (95 atoms): 1,714 s on 8 vCPUs (AMD EPYC).", "the phases relaxed again in PBEsol, in our DFT code, with steps from PET-MAD (95 atoms): 124 s on 4 vCPUs (AMD EPYC).", "PBEsol relaxations and responses to fields and strains, for 3 phases, in our DFT code (95 atoms): 1,518 s on 8 vCPUs (AMD EPYC).", "the phases relaxed again in LDA, in our DFT code, with steps from PET-MAD (95 atoms): 133 s on 4 vCPUs (AMD EPYC).", "LDA relaxations and responses to fields and strains, for 3 phases, in our DFT code (95 atoms): 1,170 s on 8 vCPUs (AMD EPYC).", "HSE06 relaxations and responses to fields and strains, for 3 phases, in our DFT code (95 atoms): 309 s on one H200."]}